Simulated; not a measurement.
{"formula": "CaRu2P2", "space_group": "I4/mmm", "property": "shifts of the vibrations at Γ with pressure", "method": {"name": "harmonic modes at Γ, from force constants by perturbation theory in r²SCAN, in cells with 2% less and more volume, with the shape and atoms relaxed", "program": "The DFT code, with our own scripts for the modes and their slopes", "known_error": "In our only test on a metal, Sb, the slope was nearly twice the measured one, while in 14 insulators without moments, half of 62 measured slopes, all under 10 cm⁻¹ per GPa, were met within 0.4."}, "notes": ["A Grüneisen parameter is −d ln ν/d ln V, and a slope is that times the frequency over the bulk modulus, both at zero pressure and 0 K.", "In our tests, two codes' Grüneisen parameters differed by up to 0.15 for lines above 170 cm⁻¹, and mostly by up to 0.4 for those from 90 to 150, and none under 90 was compared. For a line near 90 cm⁻¹ that pressure softens fast, they were −5.9 and −4.4.", "In our tests on 20 non-magnetic metals in r²SCAN, 1.5 times the k-points along each axis changed the highest line's Grüneisen parameter by 3% or less in 18, and by 10 and 14% in the other two.", "The k-points can move a metal's low modes far: in our tests a denser mesh raised one by half in one metal, and made a large imaginary one real in another."], "caution": "Some of these results are doubtful; see the notes after them.", "values": {"highest_mode_slope_cm-1_per_GPa": 3.0, "highest_mode_gruneisen_parameter": 0.66, "least_gruneisen_parameter_of_modes_from_50_cm-1": 0.64, "modes": [{"frequency_cm-1": 157, "symmetry": "B1g", "allowed_in": "Raman", "gruneisen_parameter": 1.4, "slope_cm-1_per_GPa": 2.5, "kinetic_energy_and_motion": "Ru 100%"}, {"frequency_cm-1": 160, "symmetry": "Eu", "allowed_in": "infrared", "gruneisen_parameter": 3.4, "slope_cm-1_per_GPa": 6.5, "kinetic_energy_and_motion": "Ca 86%"}, {"frequency_cm-1": 215, "symmetry": "A2u", "allowed_in": "infrared", "gruneisen_parameter": 2.49, "slope_cm-1_per_GPa": 6.4, "kinetic_energy_and_motion": "Ca 87%"}, {"frequency_cm-1": 230, "symmetry": "Eg", "allowed_in": "Raman", "gruneisen_parameter": 0.64, "slope_cm-1_per_GPa": 1.7, "kinetic_energy_and_motion": "Ru 73%, P 27%"}, {"frequency_cm-1": 335, "symmetry": "A2u", "allowed_in": "infrared", "gruneisen_parameter": 0.82, "slope_cm-1_per_GPa": 3.3, "kinetic_energy_and_motion": "P 77%, Ru 23%; stretches Ru–P"}, {"frequency_cm-1": 338, "symmetry": "Eu", "allowed_in": "infrared", "gruneisen_parameter": 1.16, "slope_cm-1_per_GPa": 4.7, "kinetic_energy_and_motion": "P 79%, Ru 20%; stretches Ru–P"}, {"frequency_cm-1": 360, "symmetry": "Eg", "allowed_in": "Raman", "gruneisen_parameter": 0.74, "slope_cm-1_per_GPa": 3.2, "kinetic_energy_and_motion": "P 73%, Ru 27%; stretches Ru–P"}, {"frequency_cm-1": 380, "symmetry": "A1g", "allowed_in": "Raman", "gruneisen_parameter": 0.66, "slope_cm-1_per_GPa": 3.0, "kinetic_energy_and_motion": "P 100%"}], "bulk_modulus_GPa": 84, "percent_change_of_axes_for_1_percent_of_volume": {"a": 0.11, "c": 0.78}}, "structure": {"cell": {"a": 4.046, "c": 9.884}, "sites": [["Ca", "2a", 0, 0, 0], ["Ru", "4d", 0, 0.5, 0.25], ["P", "4e", 0, 0, 0.365]], "relaxed_in": "r²SCAN", "starting_structure": "a calculated one from the Materials Project"}, "ground_state": {"method": "r²SCAN", "program": "dft", "energy_above_hull_meV_per_atom": 0, "magnetic_order": "none"}, "notes_on_the_results": {"notes": ["If it's really a metal, free electrons largely hide the infrared lines.", "A separate calculation of its harmonic spectrum, by frozen waves, found no imaginary mode at its own wavevectors."]}, "run_times": {"this_property": ["r²SCAN relaxation in a fixed cell, 5 runs (5 atoms, 1,125 k-points): from 13 s (2 steps) to 18 s (3 steps) on 4 vCPUs (AMD EPYC), summing to 80 s.", "r²SCAN DFPT Γ-point phonons with their ground state, 3 runs (5 atoms, 1,125 k-points): 75 s to 1.9 min each on 16 vCPUs (AMD EPYC), summing to 5.1 min.", "Together these used 87 vCPU-minutes."]}}